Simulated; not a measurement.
{"fragment": "cyclo[CH(SiCl3)CHCHCHCH]", "formula": "SiC5H5Cl3", "face": "HfSi(210)", "about": "Part of a network of reactions for the thermal atomic layer deposition of HfSi on itself. The slab was cut from the crystal at rev-vdW-DF2's lattice (a = 6.878, b = 3.778, c = 5.234 Å), and is 6.0 Å thick, with its lowest 42% of atoms held and Si outermost. In rev-vdW-DF2 it had the lowest surface energy of 39 endings of 9 low-index faces that aren't polar, each in its smallest cell, at chemical potentials midway between those of the film's equilibria with its two neighbouring solids. In rev-vdW-DF2's tests of this slab with Cl, CO and an adatom, a finer k-mesh than the energies' moved an energy of adsorption by up to 0.004 eV (0.2%), a wider cell (where the site was the same) by 0.009 eV (0.5%), and more held layers by 0.07 eV (4.1%), where the percentages are of those energies' mean size.", "method": "Plane-wave PAW DFT. rev-vdW-DF2 made the structures and vibrations, from starts that learned potentials proposed, and r²SCAN+rVV10, optB88-vdW and RPBE are single points on those structures. optB88-vdW is close kin to rev-vdW-DF2, so their agreement shows little, and RPBE has no dispersion, so it binds large fragments too weakly. A star marks what is adsorbed. Each fragment is alone in its cell on a clean face, where a film that grows is crowded and rough. Energies are electronic, with no zero-point energy unless they say so. The slab is Hf24Si24, with its lowest 20 atoms held, in a cell of 1.07 nm² by 25 Å, with a dipole correction. Its k-mesh is 2×2 shifted for structures and 3×3 for energies, which are extrapolated from a Gaussian smearing of 0.2 eV. Each energy had a search for lower electronic states. rev-vdW-DF2's also tested for a magnet, and the other methods have spin only where it found one. Free molecules and solids were relaxed in rev-vdW-DF2 too, in cells and meshes of their own, and each method has one cutoff for them and the slab. Atoms count as bonded within 1.22 times the sum of their covalent radii plus 0.1 Å, and hollows of different stacking aren't told apart. Wavenumbers are with the slab held still, so by the reduced mass the stretch of a bond to one of its atoms is too low, by up to about half where that atom is much the lighter.", "search": "The learned potential PET-MAD relaxed 112 starts, which were made by bringing the free molecule down onto the face, so a form that lies behind a barrier isn't among them. It then tried 96 changes to the lowest. Another learned potential relaxed 144 more starts. DFT relaxed 5 of the proposed structures.", "known_errors": ["Against 9 binding energies of H, O and small molecules on Ru, Rh and Ir, derived from measurements, the mean absolute error was 0.33 eV (29% of the mean size) in rev-vdW-DF2, 0.49 (43%) in r²SCAN+rVV10, 0.33 (29%) in optB88-vdW and 0.29 (25%) in RPBE. In rev-vdW-DF2, all of them were too strong. RPBE's error is mostly that of NH₃ and two alkanes, which it binds too weakly or not at all. In rev-vdW-DF2, 7 differences between them of over 0.2 eV (0.61 on average) were 25% off, and 100% had the right sign. So rev-vdW-DF2 missed our pass mark (0.2 eV and 25%, with differences under 50% off and 85% right in sign). Trends between faces are barely tested. No measured case had a halogen, a precursor or a large ligand, or was on Mo or a compound.", "A random 75 early fragments were searched again, about three times as hard and from another seed. In rev-vdW-DF2 that found a state over 0.1 eV lower (3% of a mean formation energy) in 6 of them, by at most 0.8 eV. The larger ones among them had had about 50 to 65 starts on PET-MAD, where later ones have 112."], "adsorption_energy_eV": {"reaction": "cyclo[CH(SiCl3)CHCHCHCH](g) → cyclo[CH(SiCl3)CHCHCHCH]*", "rev-vdW-DF2": -1.16, "r²SCAN+rVV10": -1.2, "optB88-vdW": -1.26, "RPBE": 0.25, "range": "1.51 eV, 156% of their mean size (0.10 eV without RPBE)", "signs": "differ, but only by RPBE's"}, "formation_energy_eV": {"reaction": "3 HCl(g) + SiH4(g) + 5 CH4(g) → cyclo[CH(SiCl3)CHCHCHCH]* + 11 H2(g)", "rev-vdW-DF2": 2.28, "r²SCAN+rVV10": 2.88, "optB88-vdW": 2.06, "RPBE": 4.76, "range": "2.70 eV, 90% of their mean size (0.82 eV without RPBE)", "signs": "agree"}, "desorption": {"about": "Whole, by detailed balance with an ideal gas, assuming that every collision sticks with no barrier, on 15 sites a nm². It may react sooner. The adsorbate's atoms vibrate harmonically on a rigid slab, with imaginary modes and those under 50 cm⁻¹ raised to that, which understates the entropy of what is loosely bound.", "°C": [200, 300, 400], "rev-vdW-DF2_zero_point_change_on_adsorbing_eV": -0.02, "free_energy_of_adsorption_at_10_Pa_eV": {"rev-vdW-DF2": [0.18, 0.46, 0.73], "r²SCAN+rVV10": [0.14, 0.41, 0.69], "optB88-vdW": [0.09, 0.36, 0.63]}, "log10_rate_constant_per_s": {"rev-vdW-DF2": [5.7, 7.7, 9.1], "r²SCAN+rVV10": [5.3, 7.4, 8.8], "optB88-vdW": [4.7, 6.9, 8.4], "range": [1.0, 0.8, 0.7]}, "unbound_at_this_structure_or_too_weakly_bound_for_a_rate_in": ["RPBE"]}, "in_rev-vdW-DF2": {"bonded": "Cl to 1 Hf; C to 1 Hf (×2)", "bonds_to_the_slab_Å": {"Cl1–Hf(s)": [2.94], "C7–Hf(s)": [2.76], "C9–Hf(s)": [2.77]}, "own_bonds_Å": {"Cl1–Si2": 2.11, "Si2–Cl3": 2.04, "Si2–Cl4": 2.04, "Si2–C5": 1.88, "C5–C7": 1.51, "C7–C9": 1.39, "C9–C11": 1.45, "C5–C13": 1.49, "C11–C13": 1.36}, "bader_charge_e": -0.28, "bader_charges_e": {"Cl1": -0.76, "Si2": 2.77, "Cl3": -0.73, "Cl4": -0.72, "C5": -0.68, "C7": -0.17, "C9": -0.14, "C11": -0.02, "C13": -0.05}, "work_function_eV": {"clean": 4.4, "with_it": 3.99}, "d_band_centre_of_the_bonded_atoms_when_clean_eV": 1.36, "largest_move_of_a_slab_atom_Å": 0.13, "wavenumbers_cm-1": "21 33 46 53 64 73 83 111 141 155 182 197 216 273 338 475 523 545 581 687 705 740 791 812 839 899 928 948 1016 1035 1077 1093 1156 1259 1357 1401 1509 2629 3089 3104 3116 3137", "poses_and_their_eV_above_it_on_the_structures_mesh": [["Cl to 1 Hf; C to 1 Hf (×2)", 0.0], ["Cl to 1 Hf; C to 1 Hf (×2)", 0.05], ["Cl to 1 Hf; C to 1 Hf (×3); C to 2 Hf", 0.1], ["Cl to 1 Hf; C to 1 Hf; C to 2 Hf; H to 1 Hf", 0.17]], "structure_Å": "Cl1 0.00 0.00 2.56; Si2 1.68 -0.76 3.59; Cl3 2.83 0.83 4.14; Cl4 0.95 -1.72 5.24; C5 2.64 -1.88 2.42; H6 2.85 -1.12 1.62; C7 1.83 -3.09 2.03; H8 0.76 -3.05 1.84; C9 2.52 -4.22 2.45; H10 2.10 -5.23 2.50; C11 3.79 -3.81 3.02; H12 4.56 -4.50 3.37; C13 3.88 -2.45 3.02; H14 4.73 -1.85 3.33; Hf(s) 0.07 0.22 -0.37; Hf(s) 2.44 -4.41 -0.31"}, "run_times": ["a search for a fragment's poses with the learned potential PET-MAD (62 atoms): 776 s on 16 vCPUs (Intel Xeon).", "relaxations with a learned potential, and not DFT (62 atoms): 26 s on one shared H100.", "rev-vdW-DF2 relaxation of a slab, 6 runs (48 to 62 atoms): 69 to 637 s each on 16 vCPUs (AMD EPYC, Intel Xeon).", "rev-vdW-DF2 single point on a slab, with a search for lower electronic states, 4 runs (48 to 62 atoms): 46 to 443 s each on 16 vCPUs (AMD EPYC, Intel Xeon).", "r²SCAN+rVV10 single point on a slab, with a search for lower electronic states, 2 runs (48 to 62 atoms): 94 to 185 s each on 16 vCPUs (AMD EPYC).", "optB88-vdW single point on a slab, with a search for lower electronic states, 2 runs (48 to 62 atoms): 55 to 60 s each on 16 vCPUs (Intel Xeon).", "RPBE single point on a slab, with a search for lower electronic states, 2 runs (48 to 62 atoms): 33 to 126 s each on 16 vCPUs (AMD EPYC, Intel Xeon).", "rev-vdW-DF2 force constants of an adsorbate by finite differences in the DFT code, 3 runs (62 atoms): 330 to 825 s each on 16 vCPUs (AMD EPYC, Intel Xeon)."]}